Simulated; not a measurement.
{"formula": "Mg4SnSe6", "space_group": "Cc", "property": "point defect", "of": {"defect": "Al on Sn's site"}, "method": {"name": "HSE06 supercell at one k-point, with the atoms held where r²SCAN+rVV10 left them after a search in PBEsol, and corrected for its size", "program": "VASP 6.6.1, with our DFT code for the band gap and the permittivities, and pydefect 0.10.1 for the correction", "known_error": "Only two deep acceptors' levels were checked, which were 0.06 and 0.13 eV deeper than measured; it binds localised holes less deeply than our study in r²SCAN, by up to 2 eV in the widest gaps."}, "notes": ["Charges from +1 to −1 were calculated, in a supercell of 66 atoms whose images lie 12.8 Å apart. There, at one mean-value k-point, away from Γ, VASP relaxed nine defect structures with PBEsol, and then, with r²SCAN+rVV10, the best at each charge that the defect held. A relaxation stops, often at its first step in the second functional, once it is predicted to gain under 4 meV more in the first or 8 meV in the second, and that gain is counted. One that runs out of steps may have up to 50 meV left. The size correction (after Kumagai and Oba) uses a static permittivity of 9.3 to 11.1 by axis.", "This Al has no valence electron left to give once the defect's charge is −1, so at +1 the further holes are on the host's atoms. Only the nearest neighbours are listed, so longer bonds may be left out.", "The remaining notes are on the crystal's structure and ground state.", "The gap in r²SCAN+rVV10 is typically 20 to 30% too narrow, by our tests."], "caution": "Some of these results are doubtful; see the notes after them.", "values": {"host_band_gap_eV": 2.68, "stable_charges": [1, -1], "transition_levels": [{"charges": "+1/-1", "above_valence_band_eV": 0.82, "below_conduction_band_eV": 1.86}]}, "structure": {"cell": {"a": 12.886, "b": 7.339, "c": 13.01, "beta": 108.16}, "sites": [["Mg", "4a", 0, 0.1007, 0], ["Mg", "4a", 0.1253, 0.1031, 0.7897], ["Mg", "4a", 0.152, 0.3814, 0.4848], ["Mg", "4a", 0.3499, 0.1494, 0.1223], ["Sn", "4a", 0.4153, 0.2772, 0.7435], ["Se", "4a", 0.0331, 0.2228, 0.5891], ["Se", "4a", 0.1172, 0.2661, 0.2883], ["Se", "4a", 0.1707, 0.266, 0.9825], ["Se", "4a", 0.3288, 0.0164, 0.8035], ["Se", "4a", 0.345, 0.2156, 0.5418], ["Se", "4a", 0.3928, 0.4018, 0.2919]], "relaxed_in": "r²SCAN+rVV10", "starting_structure": "a calculated one from the Alexandria database"}, "ground_state": {"method": "r²SCAN+rVV10", "program": "our DFT code", "energy_above_hull_meV_per_atom": 100, "magnetic_order": "none"}, "notes_on_the_results": {"notes": ["VASP then ran HSE06 on four of the defect's structures and on the perfect cell, with the atoms held. Those are the states that were stable in r²SCAN or might become so, and the hybrid hasn't tested any other charge. The valence-band top is the perfect cell's highest level, moved by r²SCAN's step from its k-point to the true top, and the gap of 2.7 eV is HSE06's by our DFT code. These values leave out spin–orbit coupling, which narrows the ground state's gap by 0.07 eV.", "As the Fermi level rises through the gap, the defect's charge goes from +1 to −1. (+1/−1) lies 0.82 eV above the valence-band top and 1.86 eV below the conduction-band bottom. It takes more than one electron at once (negative U), and there the charge 0 lies 0.14 eV higher.", "Counting from the valence-band top, the study from r²SCAN+rVV10's energies, in the same gap, has (+1/0) unsettled at 0.56 eV; (0/−1) at 1.00 eV. That study's energy at a charge of 0 isn't plain r²SCAN's, whose self-interaction tends to spread a carrier. The trapped hole's energy is taken from its orbital, as calculated in the same structure without that carrier.", "At a charge of −1, it has 4 Se at 2.32 to 2.38 Å, where Sn had 4 Se at 2.46 to 2.54 Å. At a charge of +1, it has 4 Se at 2.27 to 2.43 Å, where Sn had 4 Se at 2.46 to 2.54 Å, and lies 0.3 Å off the site, and 3 Se atoms have moved 0.8 Å off their sites, and two Se have formed a bond of 2.48 Å.", "With self-interaction taken out, the study in r²SCAN traps a hole 1.00 eV from the valence-band top, at a charge of 0. Methods can differ by half an eV or more on such a carrier, even on one structure.", "HSE06 often makes so wide a gap too narrow, by a few tenths of an eV or, in the widest, by over 2 eV, so levels may lie further from one edge or both than is given, and one just inside the true gap may be missed."]}, "run_times": {"this_property": ["Our DFT code, r²SCAN single point (22 atoms, 18 k-points): 14 s on 4 vCPUs (AMD EPYC).", "Our DFT code, r²SCAN single point (22 atoms, 64 k-points): 22 s on 16 vCPUs (Intel Xeon).", "Our DFT code, r²SCAN single point with band energies, 4 runs (22 atoms): from 17 s (32 k-points, bands at 4 k-points) to 44 s (18 k-points, bands at 61 k-points) on 16 vCPUs (Intel Xeon), summing to 1.9 min.", "Our DFT code, HSE06 single point with band energies (22 atoms, 18 k-points, bands at 1 k-point): 2.5 min on 32 vCPUs (Intel Xeon).", "Our DFT code, r²SCAN DFPT Γ-point phonons, permittivity and Born charges with their ground state (22 atoms, 30 k-points, further k-points of its own for the field's response): 5.4 min on 16 vCPUs (Intel Xeon).", "pydefect, finite-size charge corrections, 18 runs: 2 to 4 s each on 4 vCPUs (Intel Xeon), summing to 44 s.", "Its runs, timed or not, include those on the perfect crystal, and the semilocal search for the defect's structures."]}}